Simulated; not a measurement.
{"formula": "CuGaTe2", "space_group": "I-42d", "property": "relaxed structure and ground state", "method": {"name": "LDA", "program": "dft", "in_general": "The crystal is relaxed with density functional theory in a plane-wave PAW code, using LDA, the local density approximation, with spin. DFT starts from a learned potential's guess (PET-MAD or PET-OMat) where that lies near the starting structure, and from the starting structure too where the guess goes far. A few collinear magnetic orders are tried wherever a moment survives, and the relaxation keeps the starting symmetry unless such an order lowers it. All this is at 0 K, for perfectly ordered crystals, without zero-point energy, spin–orbit coupling, a Hubbard U or long-range dispersion forces.", "caveats": ["Spin–orbit coupling, which is left out, may narrow or close this gap. In our tests on 257 tellurides, pooled over methods from PBE and r²SCAN to hybrids and G₀W₀, it took 0.2 eV off the gap in the median, and up to 0.6.", "Its PAW files were made for PBE, and in tests two programs' LDA formation energies typically differed by 0.01 eV per atom, and by 0.02 in oxides."]}, "structure": {"cell": {"a": 5.92, "c": 11.827}, "sites": [["Cu", "4a", 0, 0, 0], ["Ga", "4b", 0, 0, 0.5], ["Te", "8d", 0.2348, 0.25, 0.125]], "relaxed_in": "LDA", "starting_structure": "a calculated one from the Materials Project", "before_relaxation": {"space_group": "I-42d", "cell": {"a": 6.025, "c": 12.025}, "sites": [["Cu", "4a", 0, 0, 0], ["Ga", "4b", 0, 0, 0.5], ["Te", "8d", 0.2386, 0.25, 0.125]]}}, "values": {"volume_Å3_per_atom": 25.91, "density_g_per_cm3": 6.22, "formation_energy_eV_per_atom": -0.227, "band_gap_eV": 0.39, "least_direct_gap_eV": 0.39, "magnetic_order": "none"}, "measured": ["Measured at an unlisted temperature: a = 5.994 Å and c = 11.910 Å (Hahn et al., Zeitschrift für anorganische und allgemeine Chemie 271, 153, 1953; COD 1542204). The relaxed volume is 3.1% smaller. Only the cell is compared, since that entry's coordinates are uncertain."], "notes_on_the_results": {"notes": ["Relaxed CuGaTe₂: space group I-42d, 8 atoms in the primitive cell, 25.91 Å³ per atom, 6.22 g/cm³", "Neighbours: Cu has 4 Te at 2.51 Å [CuTe₄ tetrahedron]. Ga has 4 Te at 2.62 Å [GaTe₄ tetrahedron]. Te has 2 Cu at 2.51 Å and 2 Ga at 2.62 Å.", "Formation energy: −0.227 eV per atom, from fcc Cu (space group Fm-3m), α-Ga (space group Cmce) and trigonal Te (space group P3_121).", "Magnetism: no moments survive from a start with parallel spins.", "Band gap (LDA): 0.39 eV, direct, at Γ. Spin–orbit coupling, which is left out, may narrow or close this gap. In our tests on 257 tellurides, pooled over methods from PBE and r²SCAN to hybrids and G₀W₀, it took 0.2 eV off the gap in the median, and up to 0.6."]}, "run_times": {"this_calculation": ["LDA single point, 5 runs (8 atoms): from 3 s (75 k-points, light settings) to 15 s (75 k-points, spin-polarised) on 4 vCPUs (AMD EPYC), summing to 37 s.", "LDA relaxation (8 atoms, 5×5×5 k-mesh, 4 steps): 20 s on 4 vCPUs (AMD EPYC).", "LDA single point with band energies, 3 runs (8 atoms, 147 k-points): from 6 s (bands at 3 k-points) to 20 s (bands at 70 k-points) on 4 vCPUs (AMD EPYC), summing to 35 s.", "Together these used 6.1 vCPU-minutes."]}}